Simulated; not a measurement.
{"material": "amorphous SiO₂/largely crystalline HfO₂ with an oxide layer of 75% Zr and 25% Al", "family": "dipole layers between amorphous silica and largely crystalline hafnia", "design": {"dopant": "Zr", "codopant": "Al", "share": 25}, "added_cations_1e14_per_cm2": {"Al": 1.81, "Zr": 5.44}, "method": "Learned potentials made this structure. NEP89 quenched the two films, and PET-MAD relaxed them, and then, with every mass set to 25 u, melted the middle of the stack at 5000 K, held it at 3200 K for 4.5 ps, cooled it to 1400 K in 9 ps and then to 100 K, and relaxed it. r²SCAN at 500 eV (PAW, Γ point, dipole correction) then relaxed it for up to 12 steps, towards 0.12 eV/Å. Atoms tagged 0 stayed where the potentials put them, and those tagged 2 moved as one body. The undoped stacks' and crystalline oxides' values were calculated beforehand in the DFT code, with the same PAW files. A threshold shift is the vacuum step of a blank, which is the same stack with a layer of HfO₂, less this stack's.", "check_against_measurements": "This method missed its check: for six elements, differences between mean shifts were 0.32 V off, where 0.25 was allowed and predicting no change gives 0.44. That supports a large change's direction, and not its size. The other quantities are unchecked. Measured with Al alone, in other stacks: +40 mV for each 10¹⁴/cm² (Suarez-Segovia et al., IEEE Electron Device Letters), and +0.12 V for 0.56 nm of its oxide (Zheng et al., IEEE Transactions on Electron Devices, 2022). No measured shift was compared for Zr.", "limits": "There is no silicon channel, gate metal or fixed charge, and the layer was put at the interface by hand. The potentials have no explicit long-range electrostatics. PET-MAD's energies favour large dipoles more than r²SCAN's do, so it probably exaggerates differences between layers. The slab's free faces can set its gap. The melt's height is fixed by an assumed volume for each oxide, which the added thickness mostly repeats.", "note": "This is one small glass. Its step scatters from glass to glass by 0.6 to 1.2 V, depending on the layer, so only the mean of many is a prediction. A state's shares are as the DFT code divides it among the atoms, and another division would give other shares.", "zero_of_the_shifts": "The blank only adds HfO₂ to HfO₂, which should shift nothing, yet its vacuum step lies 0.26 ± 0.05 V from that of the stack with no layer, for an unknown cause. So the zero of these shifts is unsure by about that much, and those from the blank were mostly more negative than the measured ones. This layer's mean shift is negative from the blank and positive from the stack with no layer, so the calculation doesn't show which way it moves a threshold.", "threshold_shift_of_all_cells_V": {"mean": -0.049, "standard_error": 0.066, "cells": 128, "mean_from_the_stack_with_no_layer": 0.216}, "r2SCAN": {"vacuum_step_hafnia_less_silica_eV": -1.313, "slab_gap_eV": 3.868, "highest_filled_state_shares": {"O": 0.95, "Si": 0.01, "Hf": 0.04, "Zr": 0.01, "Al": 0.0}, "lowest_empty_state_shares": {"O": 0.39, "Si": 0.01, "Hf": 0.3, "Zr": 0.31, "Al": 0.01}, "threshold_shift_V": -0.362, "largest_force_left_eV_per_angstrom": 1.012, "dopants": {"Al": {"effective_coordination_number": 3.89, "oxygen_bond_angstrom": 1.764, "share_of_its_oxygens_on_Si": 0.5, "share_of_its_oxygens_on_Hf": 0.62}, "Zr": {"effective_coordination_number": 5.19, "oxygen_bond_angstrom": 2.061, "share_of_its_oxygens_on_Si": 0.44, "share_of_its_oxygens_on_Hf": 0.59}}, "Si_O_Si_bridges": 40, "oxygens_on_one_Si": 16, "O_O_bonds": 0}, "structure_from_the_learned_potentials": {"cell_angstrom": [10.5, 10.5, 29.0], "elements": "O O O Si O O O Si Si Si O O O O Si O O O O O O O O O O Si Si O O O Si Si O Si O O Si O O O Si Si Si O Si O O Si O O O O O O O O Si O Si O O Si Si O Si O Si Si O Si O O O Hf O O Hf O O Hf O O O Hf O O Hf Hf Hf O O Hf Hf O O O Hf Hf O O O O O O O Hf O Hf Hf Hf O O O O O O O Hf O O Hf O O Hf O Hf O O O Hf Hf O Hf O O O O O O O O Hf Hf O Zr O Al O O O O Zr O Al O O O O Zr O O O Zr Zr O O Zr", "tags": "10011101101011011000001010011010111000100000101001110010001011000011011122122111111212222111221121222212211112121222111122112111111121211222212111111111111111111111111", "positions_angstrom": [[10.4, 5.649, 16.547], [8.244, 7.063, 5.121], [1.873, 1.411, 6.94], [2.243, 5.534, 14.016], [2.357, 5.402, 12.442], [2.319, 6.245, 10.111], [1.326, 9.439, 7.209], [6.886, 6.353, 10.871], [0.13, 3.03, 9.407], [7.905, 9.722, 8.416], [6.752, 4.011, 14.566], [9.821, 8.393, 6.399], [8.076, 7.494, 11.422], [10.465, 6.079, 11.545], [4.308, 3.884, 6.329], [1.408, 10.418, 12.05], [4.218, 3.637, 10.592], [9.495, 9.501, 8.746], [7.973, 9.884, 5.205], [5.726, 4.216, 5.606], [7.394, 2.097, 5.473], [3.8, 10.243, 7.434], [8.508, 1.568, 13.675], [7.485, 3.846, 7.522], [7.395, 5.731, 9.477], [7.238, 3.66, 5.909], [0.405, 1.994, 6.689], [1.774, 3.416, 9.314], [6.73, 5.354, 12.15], [1.698, 5.361, 7.676], [5.024, 8.314, 11.922], [2.68, 9.256, 8.057], [3.398, 1.279, 11.268], [2.719, 10.336, 11.051], [10.374, 2.225, 10.807], [7.784, 0.582, 7.535], [1.443, 4.853, 6.145], [3.001, 4.612, 5.635], [4.492, 2.796, 13.198], [8.394, 4.509, 5.131], [8.338, 4.94, 8.38], [3.43, 1.327, 7.33], [1.965, 6.646, 8.615], [0.536, 7.417, 8.672], [7.635, 9.176, 11.315], [4.382, 4.26, 7.933], [9.538, 4.259, 9.293], [0.031, 8.687, 7.802], [7.431, 8.528, 7.378], [2.308, 9.859, 9.545], [3.877, 9.274, 11.418], [6.354, 9.231, 12.283], [0.649, 3.451, 6.052], [0.347, 5.81, 5.342], [7.153, 9.59, 9.824], [4.195, 2.248, 6.242], [9.213, 5.822, 5.657], [9.158, 5.789, 7.284], [7.038, 5.402, 13.772], [9.852, 1.128, 5.809], [6.276, 6.459, 14.776], [4.533, 2.385, 11.636], [8.248, 0.815, 5.981], [3.086, 7.684, 7.996], [8.273, 8.459, 5.962], [10.147, 2.132, 8.085], [1.532, 6.455, 11.521], [3.465, 3.437, 9.17], [3.798, 1.894, 8.802], [0.194, 4.209, 15.808], [3.183, 9.416, 14.667], [5.572, 7.278, 10.744], [9.158, 0.99, 21.604], [5.235, 9.826, 22.304], [5.865, 0.737, 14.981], [3.961, 2.684, 23.502], [5.434, 6.147, 21.992], [4.803, 9.428, 19.953], [9.5, 7.856, 21.214], [3.916, 4.218, 19.449], [10.16, 7.84, 17.909], [9.779, 5.861, 19.542], [2.57, 4.969, 18.152], [2.854, 7.709, 23.248], [7.811, 7.042, 17.177], [1.066, 4.36, 21.809], [5.328, 2.614, 21.962], [7.788, 0.947, 23.14], [0.396, 6.356, 21.792], [0.267, 0.905, 17.295], [7.727, 2.365, 19.606], [1.01, 9.538, 18.014], [2.614, 4.363, 23.111], [3.415, 9.664, 23.697], [9.034, 3.892, 21.392], [7.241, 7.002, 20.84], [10.496, 2.558, 22.068], [3.779, 0.585, 19.297], [6.033, 8.095, 22.793], [6.883, 5.934, 23.489], [3.82, 4.267, 21.466], [6.348, 4.332, 21.585], [7.589, 4.228, 17.806], [8.748, 9.468, 23.102], [1.16, 8.304, 22.339], [0.988, 6.25, 18.372], [1.001, 4.575, 14.45], [6.846, 9.885, 16.966], [8.893, 3.942, 19.401], [8.009, 7.568, 22.663], [0.66, 8.902, 15.955], [9.157, 2.617, 23.621], [2.846, 10.499, 17.503], [1.483, 2.693, 23.674], [1.584, 6.118, 23.553], [1.138, 0.701, 22.133], [7.374, 9.224, 18.702], [8.584, 7.834, 19.32], [2.273, 7.764, 17.936], [9.986, 7.955, 13.862], [10.245, 9.797, 21.54], [3.888, 7.737, 21.59], [5.042, 2.476, 19.806], [6.512, 2.406, 18.163], [6.172, 0.004, 23.879], [4.249, 7.464, 15.121], [2.231, 9.685, 19.741], [5.233, 8.914, 16.208], [4.662, 6.286, 16.787], [3.496, 7.884, 19.61], [9.389, 1.101, 15.626], [8.517, 9.527, 15.848], [7.92, 4.26, 22.987], [2.176, 7.038, 14.667], [6.451, 0.886, 21.575], [1.77, 6.663, 20.221], [7.726, 1.292, 16.896], [6.682, 2.699, 23.47], [9.313, 5.993, 22.999], [3.838, 0.888, 21.626], [4.039, 5.975, 23.511], [9.525, 7.75, 15.882], [2.713, 1.083, 23.272], [5.056, 3.886, 17.629], [6.382, 2.119, 13.67], [2.652, 2.363, 18.933], [1.096, 2.293, 18.079], [3.564, 2.207, 15.804], [6.085, 1.82, 11.665], [8.588, 5.856, 13.856], [3.625, 5.083, 14.738], [10.03, 0.976, 12.35], [9.549, 3.119, 15.691], [9.392, 6.839, 12.64], [10.025, 9.615, 19.567], [0.252, 0.409, 14.224], [4.662, 6.1, 19.788], [1.648, 7.916, 12.172], [4.052, 0.291, 15.866], [1.332, 3.424, 16.706], [5.307, 0.713, 17.768], [8.938, 9.954, 11.764], [3.402, 4.012, 16.399], [1.337, 9.021, 13.857], [0.056, 2.978, 19.295], [4.579, 7.472, 13.182], [6.494, 5.622, 16.701]]}, "structure_after_r2SCAN": {"cell_angstrom": [10.5, 10.5, 29.0], "elements": "O O O Si O O O Si Si Si O O O O Si O O O O O O O O O O Si Si O O O Si Si O Si O O Si O O O Si Si Si O Si O O Si O O O O O O O O Si O Si O O Si Si O Si O Si Si O Si O O O Hf O O Hf O O Hf O O O Hf O O Hf Hf Hf O O Hf Hf O O O Hf Hf O O O O O O O Hf O Hf Hf Hf O O O O O O O Hf O O Hf O O Hf O Hf O O O Hf Hf O Hf O O O O O O O O Hf Hf O Zr O Al O O O O Zr O Al O O O O Zr O O O Zr Zr O O Zr", "tags": "10011101101011011000001010011010111000100000101001110010001011000011011122122111111212222111221121222212211112121222111122112111111121211222212111111111111111111111111", "positions_angstrom": [[10.506, 5.597, 16.082], [8.244, 7.063, 5.121], [1.873, 1.411, 6.94], [2.607, 5.463, 13.995], [2.585, 5.293, 12.425], [2.357, 6.116, 10.057], [1.326, 9.439, 7.209], [6.952, 6.348, 10.87], [0.152, 3.054, 9.374], [7.905, 9.722, 8.416], [7.184, 3.83, 14.278], [9.821, 8.393, 6.399], [8.209, 7.458, 11.306], [10.628, 5.906, 11.636], [4.308, 3.884, 6.329], [1.568, 10.333, 11.97], [4.216, 3.694, 10.55], [9.495, 9.501, 8.746], [7.973, 9.884, 5.205], [5.726, 4.216, 5.606], [7.394, 2.097, 5.473], [3.8, 10.243, 7.434], [8.675, 1.36, 13.487], [7.485, 3.846, 7.522], [7.386, 5.699, 9.473], [7.238, 3.66, 5.909], [0.405, 1.994, 6.689], [1.784, 3.424, 9.262], [6.863, 5.414, 12.19], [1.698, 5.361, 7.676], [5.191, 8.318, 11.982], [2.68, 9.256, 8.057], [3.482, 1.316, 11.287], [2.901, 10.34, 11.033], [10.445, 2.252, 10.77], [7.784, 0.582, 7.535], [1.443, 4.853, 6.145], [3.001, 4.612, 5.635], [4.682, 2.913, 13.125], [8.394, 4.509, 5.131], [8.338, 4.94, 8.38], [3.43, 1.327, 7.33], [1.965, 6.646, 8.615], [0.536, 7.417, 8.672], [7.773, 9.136, 11.26], [4.382, 4.26, 7.933], [9.551, 4.274, 9.283], [0.031, 8.687, 7.802], [7.431, 8.528, 7.378], [2.435, 9.836, 9.562], [4.068, 9.324, 11.501], [6.559, 9.199, 12.316], [0.649, 3.451, 6.052], [0.347, 5.81, 5.342], [7.159, 9.574, 9.824], [4.195, 2.248, 6.242], [9.213, 5.822, 5.657], [9.158, 5.789, 7.284], [7.186, 5.364, 13.82], [9.852, 1.128, 5.809], [6.307, 6.162, 14.99], [4.61, 2.463, 11.576], [8.248, 0.815, 5.981], [3.086, 7.684, 7.996], [8.273, 8.459, 5.962], [10.147, 2.132, 8.085], [1.69, 6.319, 11.517], [3.467, 3.448, 9.144], [3.798, 1.894, 8.802], [0.358, 4.085, 15.62], [3.366, 9.275, 14.564], [5.662, 7.3, 10.762], [9.48, 0.759, 21.236], [5.556, 9.596, 21.937], [5.956, 0.937, 14.754], [4.282, 2.453, 23.135], [5.755, 5.916, 21.624], [5.113, 9.169, 19.473], [9.827, 7.622, 20.85], [4.146, 3.982, 19.108], [10.445, 7.62, 17.638], [10.144, 5.546, 19.192], [2.963, 4.909, 17.767], [3.176, 7.479, 22.881], [8.056, 6.988, 17.056], [1.388, 4.129, 21.442], [5.649, 2.383, 21.594], [8.11, 0.716, 22.772], [0.718, 6.125, 21.424], [0.511, 0.763, 17.047], [8.01, 2.13, 19.187], [1.288, 9.335, 17.721], [2.936, 4.132, 22.744], [3.737, 9.434, 23.33], [9.328, 3.691, 21.046], [7.556, 6.781, 20.459], [10.817, 2.327, 21.701], [4.027, 0.307, 18.998], [6.355, 7.865, 22.426], [7.204, 5.704, 23.122], [4.142, 4.036, 21.099], [6.67, 4.102, 21.217], [7.743, 4.229, 17.725], [9.07, 9.237, 22.735], [1.481, 8.074, 21.972], [1.267, 6.05, 18.021], [1.661, 4.243, 14.598], [7.105, 9.8, 16.822], [9.224, 3.641, 19.128], [8.331, 7.338, 22.296], [0.813, 8.794, 15.715], [9.478, 2.386, 23.254], [3.12, 10.282, 17.236], [1.805, 2.462, 23.306], [1.906, 5.888, 23.185], [1.46, 0.47, 21.766], [7.694, 9.148, 18.541], [8.853, 7.679, 18.992], [2.506, 7.598, 17.528], [10.163, 7.99, 13.64], [10.567, 9.566, 21.173], [4.209, 7.506, 21.223], [5.351, 2.344, 19.434], [6.737, 2.353, 17.802], [6.493, -0.227, 23.512], [4.362, 7.489, 15.17], [2.537, 9.443, 19.434], [5.591, 8.963, 15.796], [4.954, 6.923, 17.239], [3.939, 7.55, 19.083], [9.619, 0.926, 15.423], [8.715, 9.431, 15.655], [8.242, 4.03, 22.62], [2.307, 6.943, 14.546], [6.773, 0.655, 21.208], [2.114, 6.415, 19.813], [7.943, 1.197, 16.624], [7.003, 2.469, 23.102], [9.634, 5.762, 22.632], [4.159, 0.657, 21.258], [4.361, 5.744, 23.143], [9.669, 7.606, 15.635], [3.035, 0.852, 22.905], [5.199, 3.805, 17.154], [6.653, 2.117, 13.383], [2.952, 2.197, 18.549], [1.278, 2.044, 17.989], [3.134, 1.887, 15.465], [6.144, 1.883, 11.426], [8.642, 6.105, 13.911], [3.951, 5.17, 14.875], [10.21, 0.887, 12.21], [9.817, 2.969, 15.249], [9.505, 6.835, 12.532], [10.326, 9.446, 19.217], [0.465, 0.322, 14.059], [5.094, 5.771, 19.485], [1.866, 7.812, 12.039], [4.282, 0.252, 15.596], [1.198, 3.488, 16.929], [5.52, 0.641, 17.438], [9.132, 9.859, 11.588], [3.348, 3.68, 16.083], [1.515, 8.942, 13.71], [0.34, 2.486, 19.385], [4.843, 7.421, 13.245], [6.492, 5.738, 16.992]]}, "run_times": ["melt and quench of 2 cells with the learned potential PET-MAD, 64 runs (167 atoms): 2,811 to 7,148 s each on 4 vCPUs (AMD EPYC, Intel Xeon).", "r²SCAN relaxation, 128 runs (167 atoms): 130 to 963 s each on 16 vCPUs (AMD EPYC, Intel Xeon).", "HSE06 single point, 4 runs (167 atoms): 444 to 1,041 s each on 16 vCPUs (AMD EPYC, Intel Xeon)."]}